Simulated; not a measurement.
{"formula": "ZnInGeAs3", "space_group": "Cm", "property": "point defect", "of": {"defect": "Mg on In's site"}, "method": {"name": "HSE06 supercell at one k-point, with the atoms held where r²SCAN+rVV10 left them after a search in PBEsol, and corrected for its size", "program": "VASP 6.6.1, with our DFT code for the band gap and the permittivities, and pydefect 0.10.1 for the correction", "known_error": "Only two deep acceptors' levels were checked, which were 0.06 and 0.13 eV deeper than measured; those tests had no host whose gap r²SCAN closes."}, "notes": ["Charges from +1 to −1 were calculated, in a supercell of 48 atoms whose images lie 10.0 Å apart. There, at one mean-value k-point, away from Γ, VASP relaxed eight defect structures with PBEsol, and then, with r²SCAN+rVV10, the best at each charge that the defect held. A relaxation stops, often at its first step in the second functional, once it is predicted to gain under 4 meV more in the first or 8 meV in the second, and that gain is counted. One that runs out of steps may have up to 50 meV left. The size correction (after Kumagai and Oba) uses a static permittivity of 14.4 to 15.1 by axis, from our DFT code's perturbation theory with r²SCAN. That functional gives this crystal next to no gap, so the permittivity is a rough one, from a coarse k-mesh that avoids the points of high symmetry.", "A shallow level's depth isn't the hybrid's own, since the model takes its mass and permittivity from the study in r²SCAN."], "caution": "Some of these results are doubtful; see the notes after them.", "structure": {"cell": {"a": 13.531, "b": 4.082, "c": 5.804, "beta": 115.29}, "sites": [["Zn", "2a", 0, 0, 0], ["In", "2a", 0.3321, 0, 0.3172], ["Ge", "2a", 0.662, 0, 0.6373], ["As", "2a", 0.1545, 0, 0.8793], ["As", "2a", 0.5065, 0, 0.229], ["As", "2a", 0.8328, 0, 0.5982]], "relaxed_in": "r²SCAN+rVV10", "starting_structure": "a calculated one from the Alexandria database"}, "values": {"host_band_gap_eV": 0.3, "stable_charges": [0, -1], "transition_levels": [{"charges": "0/-1", "above_valence_band_eV": 0.05, "below_conduction_band_eV": 0.26, "kind": "shallow acceptor"}]}, "ground_state": {"method": "r²SCAN+rVV10", "program": "our DFT code", "energy_above_hull_meV_per_atom": 26, "magnetic_order": "none"}, "notes_on_the_results": {"notes": ["VASP then ran HSE06 on two of the defect's structures and on the perfect cell, with the atoms held. Those are the states that were stable in r²SCAN or might become so, and the hybrid hasn't tested any other charge. The valence-band top is the perfect cell's highest level, moved by r²SCAN's step from its k-point to the true top, and the gap of 0.3 eV is HSE06's by our DFT code.", "As the Fermi level rises through the gap, the defect's charge goes from 0 to −1. (0/−1) is shallow: no deeper state of its hole was found, and a hydrogen-like model with a calculated band mass of 0.72 free-electron masses binds it by roughly 0.046 eV. No positive state was found to be stable in the gap.", "Counting from the valence-band top, the study from r²SCAN+rVV10's energies, in the same gap, has (0/−1) shallow, about 0.046 eV from the valence-band top by a hydrogen-like model.", "At a charge of −1, it has 4 As at 2.55 to 2.59 Å, where In had 4 As at 2.61 to 2.65 Å.", "With so narrow a gap in r²SCAN the bands are far from parabolic, so the band mass is rough, and so is a shallow level's depth. Only the nearest neighbours are listed, so longer bonds may be left out.", "In r²SCAN+rVV10 the crystal's bands meet or nearly do, so its step to the valence-band top is rough.", "The remaining notes are on the crystal's structure and ground state.", "The ground state's bands, in r²SCAN+rVV10, touch or overlap only slightly, and that functional can close a real gap."]}, "run_times": {"this_property": ["Our DFT code, r²SCAN single point, 2 runs (6 atoms): 9 s (64 k-points) and 33 s (576 k-points) on 4 vCPUs.", "Our DFT code, r²SCAN single point with band energies, 2 runs (6 atoms, 320 k-points): 16 s (bands at 414 k-points) and 26 s (bands at 1,353 k-points) on 16 vCPUs (AMD EPYC).", "Our DFT code, r²SCAN single point with band energies, 2 runs (6 atoms): 9 s (135 k-points, bands at 4 k-points) and 12 s (320 k-points, bands at 15 k-points) on 4 vCPUs (AMD EPYC).", "Our DFT code, HSE06 single point with band energies, 4 runs (6 atoms, 135 k-points): from 96 s (bands at 4 k-points) to 2.7 min (bands at 6 k-points) on 16 vCPUs (AMD EPYC), summing to 9.1 min.", "Our DFT code, r²SCAN DFPT permittivity and Born charges with their ground state (6 atoms, 72 k-points): 81 s on 16 vCPUs (AMD EPYC).", "Our DFT code, r²SCAN DFPT Γ-point phonons with their ground state (6 atoms, 72 k-points): 6.0 min on 16 vCPUs (AMD EPYC).", "pydefect, finite-size charge corrections, 8 runs: 2 to 5 s each on 4 vCPUs, summing to 23 s.", "Its runs, timed or not, include those on the perfect crystal, and the semilocal search for the defect's structures."]}}